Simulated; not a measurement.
{"formula": "AgAu5Zn", "space_group": "P4/mmm", "property": "Bader charges", "method": {"name": "r²SCAN, with Bader's analysis of the density", "program": "our DFT code", "known_error": "In our tests on over 100 crystals, our DFT code's and VASP's mean charges of an element differed by 0.01 e in the median, and by about 0.3 e at most, in perchlorates, where our DFT code's match a calculation with all the electrons."}, "notes": ["Sites are numbered by element in the order of the structure's list, and are given only where an element's atoms differ by 0.05 e or more.", "A Bader charge is not an oxidation state: in a salt it's usually smaller, and in an alloy it also counts how the atoms share the space.", "Our own script averages the atoms' charges, and gives any maximum of the density on a bond between two like atoms of a non-metal or metalloid to those atoms.", "Electrons between the atoms, as in an electride, count as an atom's unless the density has a maximum there.", "The values leave out spin–orbit coupling."], "values": {"mean_charges_e": {"Ag": 0.3, "Au": -0.19, "Zn": 0.64}, "charges_of_unlike_sites_e": {"Au1": -0.12, "Au2": -0.21}, "mean_basin_volumes_Å3": {"Ag": 15.2, "Au": 19.7, "Zn": 11.0}}, "structure": {"cell": {"a": 4.076, "c": 7.505}, "sites": [["Ag", "1a", 0, 0, 0], ["Au", "1c", 0.5, 0.5, 0], ["Au", "4i", 0, 0.5, 0.2817], ["Zn", "1d", 0.5, 0.5, 0.5]], "relaxed_in": "r²SCAN", "starting_structure": "a calculated one from the Alexandria database"}, "ground_state": {"method": "r²SCAN", "program": "our DFT code", "energy_above_hull_meV_per_atom": 33, "magnetic_order": "none"}, "run_times": {"this_property": ["Our DFT code, r²SCAN single point with Bader charges (7 atoms, 720 k-points): 13 s on 4 vCPUs (AMD EPYC)."]}}